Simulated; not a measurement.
{"formula": "CsYHgSe3", "space_group": "Cmcm", "property": "relaxed structure and ground state", "method": {"name": "r²SCAN", "program": "ABINIT 10.8.3", "in_general": "The crystal is relaxed with density functional theory in ABINIT, a plane-wave PAW code, using r²SCAN, a meta-GGA functional, with spin. DFT starts from a learned potential's guess (PET-MAD or PET-OMat) where that lies near the starting structure, and from the starting structure too where the guess goes far. A few collinear magnetic orders are tried wherever a moment survives, and the relaxation keeps the starting symmetry unless such an order lowers it. All this is at 0 K, for perfectly ordered crystals, without zero-point energy, spin–orbit coupling, a Hubbard U or long-range dispersion forces. ABINIT's PAW files are the JTH set, which was made with PBE."}, "structure": {"cell": {"a": 4.271, "b": 16.156, "c": 11.129}, "sites": [["Cs", "4c", 0, 0.2565, 0.25], ["Y", "4a", 0, 0, 0], ["Hg", "4c", 0, 0.5484, 0.25], ["Se", "4c", 0, 0.9416, 0.25], ["Se", "8f", 0, 0.3806, 0.5403]], "relaxed_in": "r²SCAN", "starting_structure": "a measured one from the Crystallography Open Database", "before_relaxation": {"space_group": "Cmcm", "cell": {"a": 4.223, "b": 15.839, "c": 10.997}, "sites": [["Cs", "4c", 0, 0.2563, 0.25], ["Y", "4a", 0, 0, 0], ["Hg", "4c", 0, 0.5472, 0.25], ["Se", "4c", 0, 0.9399, 0.25], ["Se", "8f", 0, 0.3784, 0.5416]]}}, "values": {"volume_Å3_per_atom": 32.0, "density_g_per_cm3": 5.7, "formation_energy_eV_per_atom": -1.454, "band_gap_eV": 1.83, "least_direct_gap_eV": 1.83, "magnetic_order": "none"}, "measured": ["Measured at 153 K: a = 4.223 Å, b = 15.839 Å and c = 10.997 Å (Mitchell et al., Inorganic Chemistry, 2003; COD 4313795). The relaxed volume is 4.4% larger. In the measured cell, the relaxed fractional coordinates put every atom within 0.04 Å of its measured place."], "notes_on_the_results": {"notes": ["Relaxed CsYHgSe₃: space group Cmcm, 12 atoms in the primitive cell, 32.00 Å³ per atom, 5.70 g/cm³", "Neighbours: Cs has 8 Se (2 at 3.68, 2 at 3.80 and 4 at 3.86 Å). Y has 6 Se (4 at 2.91 and 2 at 2.94 Å) [YSe₆ octahedron, angles 86 to 94°]. Hg has 4 Se (2 at 2.60 and 2 at 2.75 Å) [HgSe₄ tetrahedron, angles 102 to 128°]. Se1 has 2 Hg at 2.75 Å, 2 Y at 2.94 Å and 2 Cs at 3.68 Å. Se2 has 1 Hg at 2.60 Å, 2 Y at 2.91 Å and 3 Cs (1 at 3.80 and 2 at 3.86 Å). The shortest Y–Hg distance is 3.59 Å and Cs–Hg 3.98 Å.", "Formation energy: −1.454 eV per atom, from bcc Cs (space group Im-3m), hcp Y (space group P6_3/mmc, ferromagnetic in r²SCAN, unlike the real metal; the moments lower it by about 40 meV per atom), solid Hg (space group R-3m) and trigonal Se (space group P3_121).", "Magnetism: no moments survive from a start with parallel spins.", "Band gap (r²SCAN): 1.83 eV, direct, at Γ."]}, "run_times": {"this_calculation": ["ABINIT, r²SCAN single point, 2 runs (12 atoms): 5.8 min (20 k-points, spin-polarised, light settings) and 6.1 min (81 k-points) on 16 vCPUs (AMD EPYC).", "The learned potential PET-OMat, finite-difference Hessian to precondition DFT's relaxation (12 atoms): 10 s on 4 vCPUs (AMD EPYC).", "ABINIT, r²SCAN relaxation (12 atoms, 20 k-points, 3 steps): 11 min on 16 vCPUs (AMD EPYC).", "ABINIT, r²SCAN single point with band energies (12 atoms, 24 k-points, bands at 53 k-points): 8.2 min on 16 vCPUs (AMD EPYC).", "Together these used 8.4 vCPU-hours."]}}